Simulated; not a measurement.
{"formula": "CoMnGaO4", "space_group": "P4_122", "property": "relaxed structure and formation energy", "method": {"name": "r²SCAN+U (U = 2.3 eV on Co and 1.7 eV on Mn)", "program": "dft", "known_error": "On oxides and halides with a U in our tests, it missed measured formation enthalpies by 0.03 eV per atom and volumes by 1% on average. Its competing phases and elements may have used any of our builds. Put on one zero, their energies agreed within 0.13 meV per atom in nine of ten, but about one magnetic run in fifty ended in another state."}, "notes": ["A learned potential took the relaxation's first steps, and DFT finished it. No distortion of lower symmetry was looked for, except any that an order of spins or orbitals brings, so the crystal may be unstable against one.", "The hull is built from a list of measured and predicted phases of these elements, in the same method. Most of those were relaxed by a learned potential and then loosely by DFT, which in a few left the potential's cell as it was.", "The energies of the metals with a U, and of O₂, F₂ and Cl₂, each have a shift that is fitted to measured formation enthalpies.", "A label such as O1 counts that element's sites, in the structure's order.", "Our list of phases has no other structure of this formula, so none was compared.", "In our tests on oxides, the gap in r²SCAN with a U missed measured ones by 0.5 eV on average, and was about as often too wide as too narrow.", "r²SCAN+U can choose the wrong magnetic order, or give one to a crystal that really has none."], "caution": "Some of these results are doubtful; see the notes after them.", "values": {"formation_energy_eV_per_atom": -1.878, "energy_above_hull_meV_per_atom": 19, "band_gap_eV": 0.61, "gap_is_direct": false, "least_direct_gap_eV": 0.67, "density_g_per_cm3": 5.53, "volume_Å3_per_atom": 10.62, "magnetic_order": "ferrimagnetic", "kind_of_order_is_decided_in_this_method": true, "net_moment_μB_per_formula_unit": 1.0, "dimensions_of_bonding": 3, "is_polar": false, "nearest_neighbours_Å": {"Mn–O": 1.94, "Ga–O": 1.95, "Co–O": 1.97}, "neighbours": {"Co": "4 O (2 at 1.97 and 2 at 2.01 Å) [CoO₄ tetrahedron]", "Mn": "6 O (2 at 1.94, 2 at 1.97 and 2 at 2.19 Å) [MnO₆ octahedron, uneven bonds, angles 83 to 98°]", "Ga": "6 O (2 at 1.95, 2 at 1.98 and 2 at 2.07 Å) [GaO₆ octahedron, angles 84 to 97°]", "O1": "2 Mn at 1.94 and 2.19 Å, 1 Ga at 1.95 Å and 1 Co at 1.97 Å", "O2": "1 Mn at 1.97 Å, 2 Ga at 1.98 and 2.07 Å and 1 Co at 2.01 Å"}, "shortest_distances_of_other_pairs_Å": {"Mn–Ga": 2.9, "Ga–Ga": 3.01, "Mn–Mn": 3.02, "Co–Mn": 3.42, "Co–Ga": 3.43, "Co–Co": 3.63}, "lowest_mixture_of_other_formulas": [{"formula": "CoGa2O4", "space_group": "Fd-3m", "share_of_atoms": 0.5, "formation_energy_eV_per_atom": -1.956, "structure_is_from": "the Materials Project"}, {"formula": "CoMn2O4", "space_group": "I4_1/amd", "share_of_atoms": 0.5, "formation_energy_eV_per_atom": -1.839, "structure_is_from": "the Materials Project"}], "energy_above_that_mixture_meV_per_atom": 19}, "structure": {"cell": {"a": 5.81, "c": 8.808}, "sites": [["Co", "4c", 0.2483, 0.2483, 0.375], ["Mn", "4a", 0, 0.2523, 0], ["Ga", "4b", 0.5, 0.2508, 0], ["O", "8d", 0.0298, 0.2484, 0.752], ["O", "8d", 0.2502, 0.4804, 0.9841]], "relaxed_in": "r²SCAN+U (U = 2.3 eV on Co and 1.7 eV on Mn)", "before_relaxation": {"source": "a calculated one from the Open Quantum Materials Database", "space_group": "P4_122", "cell": {"a": 5.861, "c": 8.695}, "sites": [["Co", "4c", 0.2483, 0.2483, 0.375], ["Mn", "4a", 0, 0.2524, 0], ["Ga", "4b", 0.5, 0.2503, 0], ["O", "8d", 0.0298, 0.249, 0.75], ["O", "8d", 0.2507, 0.4804, 0.9868]]}}, "notes_on_the_results": {"notes": ["Through its 4 O, Co shares corners with 6 Mn and 6 Ga. Through its 6 O, Mn shares edges with 2 Mn and 4 Ga, and corners with 6 Co. Through its 6 O, Ga shares edges with 4 Mn and 2 Ga, and corners with 6 Co.", "The formation energy is relative to Co's fitted energy, Mn's fitted energy, α-Ga and O₂'s fitted energy.", "Occupations of the d shells' natural orbitals, out of 1 for each spin, with U = 2.3 eV on Co and 1.7 eV on Mn: Co, majority 1.00 × 2, 0.99 × 3 and minority 0.99, 0.98, 0.10, 0.09 × 2; Mn, majority 1.00 × 3, 0.98, 0.47 and minority 0.25, 0.16, 0.07, 0.06 × 2.", "The electrons with a U may settle in several states, and this is the lowest that a search found in this cell.", "The band gap is indirect, from Γ to A. Both edges of the gap belong to the majority spin. The least direct gap within one spin lies at M."]}, "run_times": {"relaxation_and_ground_state": ["The learned potential PET-OMat, first guess at the structure, which DFT may not use (28 atoms): 8 s on 4 vCPUs (Intel Xeon).", "r²SCAN+U single point, 7 runs (28 atoms, spin-polarised): from 29 s (36 k-points, light settings) to 46 s (64 k-points, light settings) on 4 vCPUs, summing to 4.5 min.", "r²SCAN+U single point, 32 runs (spin-polarised): from 22 s (56 atoms, 32 k-points, light settings) to 41 s (28 atoms, 256 k-points) on 16 vCPUs (AMD EPYC), summing to 16 min.", "r²SCAN+U search for the lowest filling of the orbitals, 2 runs (28 atoms, 8 k-points, spin-polarised, light settings): 27 s to 2.3 min each on 4 vCPUs.", "r²SCAN+U relaxation, 2 runs (28 atoms, 64 k-points, spin-polarised): 28 s (5 steps) and 34 s (6 steps) on 16 vCPUs (AMD EPYC).", "r²SCAN+U single point with band energies, 3 runs (28 atoms, 150 k-points, spin-polarised): from 32 s (bands at 5 k-points) to 51 s (bands at 63 k-points) on 16 vCPUs (AMD EPYC), summing to 2.0 min.", "Together these used 5.5 vCPU-hours."]}}